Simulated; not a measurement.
{"formula": "SiC", "crystal": "4H-SiC", "space_group": "P6_3mc", "property": "how much a point defect lowers the lattice thermal conductivity", "of": {"defect": "Ni on Si's site", "site": "2b (0.3333, 0.6667, 0.25)", "charge": -1, "unpaired_electrons": 3, "guest's_distance_from_that_site_in_r²SCAN_Å": 0.0, "masses_amu": {"Ni": 58.7, "Si": 28.1}, "1e20_per_cm3_as_percent_of_the_atoms": 0.1}, "series": ["Defects on Si's site in 4H-SiC, at a charge of −1, as scatterers of heat", "Ni on Si's site in 4H-SiC, at each charge, as a scatterer of heat", "Ni on Si's site in different crystals, at a charge of −1, as a scatterer of heat"], "method": {"programs": "VASP 6.6.1 for the forces, phono3py 4.13 for three-phonon scattering and the Boltzmann equation, FourPhonon 1.3 for four-phonon scattering, and our own scripts for the sum over the three lowest branches, isotope scattering (by Tamura's formula), relaxations, force constants and T-matrix", "steps": ["The defect's spin and starting structure were taken from a separate search of ours in VASP, among several structures. By that search's energies in r²SCAN, set against HSE06's band edges, this is its stable charge for Fermi levels from 1.26 to 2.64 eV above the valence-band top, in a gap of 3.14 eV.", "It was relaxed in r²SCAN in supercells of 72 and 256 sites, and from r²SCAN's structure in HSE06 and in PBEsol in 72, each at that method's own lattice constants, in a uniform background charge, with its spin held. Since one k-point can distort a defect in the small supercell, r²SCAN relaxed it there with 3 symmetric ones, and the force that one alone then leaves was taken out of the other two methods' relaxations. Its distances and stretching constants are given for the large supercell in r²SCAN, and for the small one in the other two. ", "In each of those, force constants were calculated for the guest and its first neighbours, and for any far-moved or spin-bearing atoms and their neighbours, by moves of ±0.02 Å, with symmetry used for equivalent atoms. In r²SCAN's small supercell that was done for the nearest 17 atoms, out to about the second neighbours, and every method takes the outer ones' part from there. HSE06 and PBEsol take the change from the small supercell to the large one from r²SCAN. Further out, to about 8 Å, the change in the force constants comes from the defect's strain and the pure crystal's third-order constants.", "Each phonon's rate of scattering is the T-matrix's, which holds to all orders for one defect in an endless crystal (after Mingo and others, 2010). It's averaged over the defect's orientations, multiplied by the concentration, and added to the phonon's other rates. A rate that is given for a frequency is a weighted mean over the phonons within about 12% of it, each scaled to it as the fourth power (or within about 20% and as the square, for the pure crystal's). So near a sharp resonance it can be far from the rate at that very frequency. Mass and bonds interfere, so their separate parts don't add up to the whole. A resonance here is a frequency at which one scattering channel's phase shift rises through an odd multiple of π/2, where that channel scatters as strongly as it can. It may be sharp or very broad, and is counted only if the shift goes on by at least 0.1π before it falls back. The shifts are found with the crystal's spectrum smoothed over about 0.2% of its highest frequency, so a resonance that needs a sharper feature of that spectrum, such as a flat band's edge, isn't counted. In 200 tests on coarser grids of frequencies and wavevectors, 96% gave the same result within 3%. In the others the lowest resonance moved by up to 60%, or was found on only one grid.", "The pure crystal was relaxed in each method, at 0 K and with no thermal expansion. HSE06's was relaxed in r²SCAN with the hybrid's change in the forces and stress added, as found in a supercell of 72 atoms.", "Its harmonic force constants come from moving each atom by ±0.02 Å, in r²SCAN in a supercell of 256 atoms. HSE06's and PBEsol's are those, plus the method's own difference from r²SCAN in 72 atoms. Each supercell has one k-point, away from Γ, and a cutoff of 420 eV. The dipoles' long-range part has VASP's Born charges in PBEsol, and the electronic permittivity in r²SCAN from our DFT code. It's multiplied by 1.02 in HSE06 and 0.92 in PBEsol, as fitted to their distant force constants.", "Its third- and fourth-order constants were fitted to the forces in small, randomly shaken supercells, in r²SCAN and in PBEsol. HSE06 has no fit of its own. It takes r²SCAN's, with the third order multiplied by 1.03, the ratio of the two methods' cubic forces in one shaken supercell.", "The conductivity is the lattice's alone, with three-phonon, four-phonon and natural isotope scattering, and is a mean over directions unless one is named. Relaxation times were summed over a mesh of 3,703 wavevectors, except in the three lowest branches, which our own script summed over 6,000 distinct ones that crowd towards Γ. There the three- and four-phonon rates are interpolated, with the three-phonon ones near Γ calculated on meshes two and four times as fine. For longer waves than were calculated, both are taken to fall as the square of the frequency. What the full solution of the Boltzmann equation adds to the relaxation times' result was taken from a mesh of 1,125 wavevectors, and the tunnelling between branches was added."], "known_error": "This method missed our pass mark against measurements at 300 K. For 11 impurities that give few free carriers, r²SCAN's added thermal resistivity is typically off by a factor of 1.6, either way, where the mark was 1.5. The worst three are off by 2.5 to 3, and the conductivity itself typically by 22%. Of 21 pairs of their samples that differ clearly, 15 are in the right order. A twelfth impurity gave no result. It's much worse for dopants that give free carriers. For five in Si, 3C-SiC and GaN, the measured added resistivity is typically four times r²SCAN's, and can be far more, probably because the carriers' own scattering is left out. So these values aren't those of a crystal with that many free carriers. The change in the force constants is cut off beyond the nearest atoms, in every method alike. Against r²SCAN's own forces for a frozen sound wave, on ten dopants, that put the bonds' part of the scattering off by about 10% in the middle of the acoustic band, and by a typical factor of 1.5 (2.7 at worst) at the lowest frequencies tested, either way. Against published calculations of 12 defects, r²SCAN's added resistivity is within 40% for nine. For three shallow dopants it's about two to four times smaller than theirs, which we haven't explained."}, "results": {"r²SCAN": {"mean_conductivity_at_300_K_without_free_carriers_W_per_m_K": {"pure": 412, "1e17 per cm³": 411, "1e18 per cm³": 401, "1e19 per cm³": 343, "1e20 per cm³": 207, "1e21 per cm³": 91.6}, "defects_per_cm3_that_lower_it_by": {"a tenth": 4.9e+18, "half": 1e+20}, "with_1e20_defects_per_cm3": {"fall_at_300_K_percent": 50, "added_thermal_resistivity_at_300_K_m_K_per_kW": 2.4, "conductivity_at_300_K_with_part_of_the_scattering_W_per_m_K": {"the change of mass alone": 257, "the change of the bonds alone": 300}, "other_conductivities_W_per_m_K": {"across c, at 300 K": {"pure": 438, "with_defects": 212}, "along c, at 300 K": {"pure": 361, "with_defects": 197}, "at 200 K": {"pure": 898, "with_defects": 372}, "at 400 K": {"pure": 260, "with_defects": 147}, "at 600 K": {"pure": 150, "with_defects": 98.1}, "with boundaries that limit free paths to 20 nm, at 300 K": {"pure": 32.1, "with_defects": 25.1}, "with boundaries that limit free paths to 100 nm, at 300 K": {"pure": 93.8, "with_defects": 53.7}, "with boundaries that limit free paths to 1000 nm, at 300 K": {"pure": 233, "with_defects": 101}}, "below_which_half_of_the_heat_is_carried_by_relaxation_times_at_300_K": {"frequency_THz": {"pure": 5.1}, "free_path_nm": {"pure": 700}}, "mean_scattering_rates_of_phonons_at_300_K_per_ns": {"2 THz": {"by_the_defects": 0.16, "by_their_mass_alone": 0.093, "by_their_bonds_alone": 0.05, "in_the_pure_crystal": 1.9}, "3 THz": {"by_the_defects": 1.1, "by_their_mass_alone": 0.55, "by_their_bonds_alone": 0.26, "in_the_pure_crystal": 6.6}, "4 THz": {"by_the_defects": 6.4, "by_their_mass_alone": 2.2, "by_their_bonds_alone": 0.87, "in_the_pure_crystal": 6.6}, "6 THz": {"by_the_defects": 300, "by_their_mass_alone": 29, "by_their_bonds_alone": 6.6, "in_the_pure_crystal": 22}, "8 THz": {"by_the_defects": 87, "by_their_mass_alone": 110, "by_their_bonds_alone": 72, "in_the_pure_crystal": 30}, "12 THz": {"by_the_defects": 84, "by_their_mass_alone": 48, "by_their_bonds_alone": 68, "in_the_pure_crystal": 100}}}, "lowest_resonance": {"frequency_THz": 6.2}, "the_guest's_neighbours": [{"to": "4 C", "distance_Å": 1.98, "stretching_constant_eV_per_Å2": 6.7}], "Si's_neighbours_in_the_pure_crystal": [{"to": "4 C", "distance_Å": 1.89, "stretching_constant_eV_per_Å2": 10.0}], "principal_stiffnesses_against_moving_that_atom_alone_eV_per_Å2": {"Ni": [14.7, 14.9, 14.9], "Si in the pure crystal": [25.7, 26.5, 26.5]}}, "HSE06": {"mean_conductivity_at_300_K_without_free_carriers_W_per_m_K": {"pure": 454, "1e17 per cm³": 452, "1e18 per cm³": 441, "1e19 per cm³": 374, "1e20 per cm³": 221, "1e21 per cm³": 96.2}, "defects_per_cm3_that_lower_it_by": {"a tenth": 4.5e+18, "half": 9.2e+19}, "with_1e20_defects_per_cm3": {"fall_at_300_K_percent": 51, "added_thermal_resistivity_at_300_K_m_K_per_kW": 2.3, "conductivity_at_300_K_with_part_of_the_scattering_W_per_m_K": {"the change of mass alone": 276, "the change of the bonds alone": 332}, "other_conductivities_W_per_m_K": {"across c, at 300 K": {"pure": 482, "with_defects": 227}, "along c, at 300 K": {"pure": 396, "with_defects": 211}, "at 200 K": {"pure": 973, "with_defects": 391}, "at 400 K": {"pure": 287, "with_defects": 159}, "at 600 K": {"pure": 165, "with_defects": 106}, "with boundaries that limit free paths to 20 nm, at 300 K": {"pure": 33.0, "with_defects": 25.8}, "with boundaries that limit free paths to 100 nm, at 300 K": {"pure": 98.2, "with_defects": 56.0}, "with boundaries that limit free paths to 1000 nm, at 300 K": {"pure": 251, "with_defects": 107}}, "below_which_half_of_the_heat_is_carried_by_relaxation_times_at_300_K": {"frequency_THz": {"pure": 5.1}, "free_path_nm": {"pure": 820}}, "mean_scattering_rates_of_phonons_at_300_K_per_ns": {"2 THz": {"by_the_defects": 0.16, "by_their_mass_alone": 0.093, "by_their_bonds_alone": 0.051, "in_the_pure_crystal": 1.8}, "3 THz": {"by_the_defects": 1.1, "by_their_mass_alone": 0.55, "by_their_bonds_alone": 0.26, "in_the_pure_crystal": 6.0}, "4 THz": {"by_the_defects": 6.1, "by_their_mass_alone": 2.2, "by_their_bonds_alone": 0.86, "in_the_pure_crystal": 5.9}, "6 THz": {"by_the_defects": 260, "by_their_mass_alone": 29, "by_their_bonds_alone": 6.1, "in_the_pure_crystal": 20}, "8 THz": {"by_the_defects": 91, "by_their_mass_alone": 110, "by_their_bonds_alone": 58, "in_the_pure_crystal": 30}, "12 THz": {"by_the_defects": 81, "by_their_mass_alone": 48, "by_their_bonds_alone": 61, "in_the_pure_crystal": 91}}}, "lowest_resonance": {"frequency_THz": 6.3}, "the_guest's_neighbours": [{"to": "3 C", "distance_Å": 1.96, "stretching_constant_eV_per_Å2": 7.3}, {"to": "1 C", "distance_Å": 1.98, "stretching_constant_eV_per_Å2": 7.1}], "Si's_neighbours_in_the_pure_crystal": [{"to": "4 C", "distance_Å": 1.88, "stretching_constant_eV_per_Å2": 10.5}], "principal_stiffnesses_against_moving_that_atom_alone_eV_per_Å2": {"Ni": [15.6, 15.7, 16.0], "Si in the pure crystal": [26.4, 27.1, 27.1]}}, "PBEsol": {"mean_conductivity_at_300_K_without_free_carriers_W_per_m_K": {"pure": 415, "1e17 per cm³": 413, "1e18 per cm³": 401, "1e19 per cm³": 336, "1e20 per cm³": 197, "1e21 per cm³": 86.2}, "defects_per_cm3_that_lower_it_by": {"a tenth": 3.9e+18, "half": 8.4e+19}, "with_1e20_defects_per_cm3": {"fall_at_300_K_percent": 53, "added_thermal_resistivity_at_300_K_m_K_per_kW": 2.7, "conductivity_at_300_K_with_part_of_the_scattering_W_per_m_K": {"the change of mass alone": 255, "the change of the bonds alone": 293}, "other_conductivities_W_per_m_K": {"across c, at 300 K": {"pure": 440, "with_defects": 201}, "along c, at 300 K": {"pure": 363, "with_defects": 188}, "at 200 K": {"pure": 888, "with_defects": 346}, "at 400 K": {"pure": 262, "with_defects": 141}, "at 600 K": {"pure": 151, "with_defects": 94.8}, "with boundaries that limit free paths to 20 nm, at 300 K": {"pure": 31.6, "with_defects": 24.4}, "with boundaries that limit free paths to 100 nm, at 300 K": {"pure": 92.0, "with_defects": 51.8}, "with boundaries that limit free paths to 1000 nm, at 300 K": {"pure": 230, "with_defects": 96.8}}, "below_which_half_of_the_heat_is_carried_by_relaxation_times_at_300_K": {"frequency_THz": {"pure": 4.9}, "free_path_nm": {"pure": 850}}, "mean_scattering_rates_of_phonons_at_300_K_per_ns": {"2 THz": {"by_the_defects": 0.2, "by_their_mass_alone": 0.11, "by_their_bonds_alone": 0.062, "in_the_pure_crystal": 2.2}, "3 THz": {"by_the_defects": 1.5, "by_their_mass_alone": 0.65, "by_their_bonds_alone": 0.33, "in_the_pure_crystal": 6.0}, "4 THz": {"by_the_defects": 9.6, "by_their_mass_alone": 2.8, "by_their_bonds_alone": 1.1, "in_the_pure_crystal": 5.8}, "6 THz": {"by_the_defects": 280, "by_their_mass_alone": 41, "by_their_bonds_alone": 11, "in_the_pure_crystal": 23}, "8 THz": {"by_the_defects": 86, "by_their_mass_alone": 90, "by_their_bonds_alone": 96, "in_the_pure_crystal": 35}, "12 THz": {"by_the_defects": 90, "by_their_mass_alone": 43, "by_their_bonds_alone": 76, "in_the_pure_crystal": 100}}}, "lowest_resonance": {"frequency_THz": 5.7}, "the_guest's_neighbours": [{"to": "3 C", "distance_Å": 1.96, "stretching_constant_eV_per_Å2": 6.7}, {"to": "1 C", "distance_Å": 1.97, "stretching_constant_eV_per_Å2": 6.4}], "Si's_neighbours_in_the_pure_crystal": [{"to": "4 C", "distance_Å": 1.89, "stretching_constant_eV_per_Å2": 10.1}], "principal_stiffnesses_against_moving_that_atom_alone_eV_per_Å2": {"Ni": [13.3, 13.4, 14.0], "Si in the pure crystal": [24.6, 25.3, 25.3]}}}, "agreement": "At 300 K, 1e20 of these defects per cm³ lower the mean conductivity by 50% in r²SCAN, 51% in HSE06 and 53% in PBEsol. So the methods agree closely on the added resistivity, whose largest value is 1.15 times the smallest. Beside that of the Si that it replaces, the guest's mean stiffness is 43% lower in r²SCAN, 41% lower in HSE06 and 46% lower in PBEsol. In r²SCAN and HSE06 the change of mass alone scatters more than that of the bonds; in PBEsol the changes of mass and of the bonds scatter about equally. The lowest resonance is at 6.2 THz in r²SCAN, 6.3 THz in HSE06 and 5.7 THz in PBEsol.", "structure": {"host": {"cell_in_Å": {"r²SCAN": {"a": 3.076, "c": 10.071}, "HSE06": {"a": 3.069, "c": 10.048}, "PBEsol": {"a": 3.079, "c": 10.08}}, "sites_in_r²SCAN": [["Si", "2a", 0.0, 0.0, 0.0], ["Si", "2b", 0.3333, 0.6667, 0.25], ["C", "2a", 0.0, 0.0, 0.1874], ["C", "2b", 0.3333, 0.6667, 0.4381]], "starting_structure": "a calculated one from the Alexandria database"}, "the_guest's_place_in_r²SCAN_as_fractions_of_the_cell": [0.335, 0.667, 0.25], "nearby_atoms_in_r²SCAN_in_Å_from_the_guest_with_x_along_a_and_y_in_the_plane_of_a_and_b": [["Ni", 0.0, 0.0, 0.0], ["C", 0.0, -1.86, -0.66], ["C", -1.61, 0.93, -0.66], ["C", 1.61, 0.93, -0.66], ["C", 0.0, 0.0, 1.99], ["Si", 0.0, -1.78, -2.5], ["Si", 0.0, -1.77, 2.52], ["Si", -1.54, 0.88, -2.5], ["Si", -1.53, 0.88, 2.52], ["Si", -1.54, 2.65, 0.0], ["Si", 1.53, -2.66, 0.0], ["Si", 3.07, 0.0, 0.0], ["Si", 1.54, 0.89, -2.5], ["Si", 1.53, 0.88, 2.52], ["Si", 1.54, 2.65, 0.0], ["Si", -3.07, 0.0, 0.0], ["Si", -1.53, -2.66, 0.0]]}, "notes": {"on all the methods": ["These values are for this defect alone, spread at random, with no clusters or precipitates. The higher concentrations may be far more than the crystal can dissolve.", "A charged defect comes with free carriers or with other defects that balance its charge, and their own scattering is left out, as is any heat that carriers conduct. For a shallow dopant, the free carriers can scatter more than the dopant does.", "The charge's pull on the ions is included only within the supercell. In 16 tests in r²SCAN, carrying it on to 11 Å by Coulomb's law typically raised the added resistivity by about 10% (from −4 to +21%), so it's probably a little low here, unless other charges screen that pull. The rates at the lowest frequencies typically rose by half, and at most nearly threefold, while some others fell. In 56 more tests it moved the lowest resonance by over 10% in about a tenth, and at most by a factor of two.", "Scattering by the defect's spin, or by its hopping between equivalent distortions, is left out.", "In r²SCAN the defect has less symmetry in the small supercell than in the large one. So where HSE06 and PBEsol split neighbours or stiffnesses that are alike in r²SCAN, that's probably their small supercell's doing.", "Spin–orbit coupling is left out.", "In r²SCAN, the added resistivity at 1e20 per cm³ changes by 2.4% without the finest mesh of wavevectors, by relaxation times, and by under 0.1% if the second neighbours' own force constants come from the strain alone.", "In the small supercell, one k-point leaves a force of up to 0.12 eV/Å in r²SCAN on the structure that was relaxed with several. So the defect feels its periodic images strongly there, and the other methods' differences from r²SCAN are less sure.", "The pure crystal's own force constants and scattering rates were calculated once beforehand, in 392 core-hours, which the runs below leave out.", "VASP prints its BRMIX warning once in a charged cell's first, rough run, since that starts from neutral atoms' density. That one is harmless."]}, "run_times": ["r²SCAN relaxation in VASP, 2 runs (72 to 256 atoms): 1,342 to 4,661 s each on 32 vCPUs (AMD EPYC, Intel Xeon).", "r²SCAN relaxation in VASP (72 atoms): 684 s on 16 vCPUs (AMD EPYC).", "r²SCAN force constants in VASP, 3 runs (72 atoms): 440 to 1,841 s each on 16 vCPUs (AMD EPYC, Intel Xeon).", "the change in the force constants, and the supercell's stability, 4 runs: 2 s each on 4 vCPUs (AMD EPYC).", "r²SCAN force constants in VASP, 3 runs (256 atoms): 4,637 to 7,073 s each on 32 vCPUs (AMD EPYC).", "the T-matrix, and the Boltzmann equation in phono3py, 3 runs: 256 to 420 s each on 16 vCPUs (AMD EPYC, Intel Xeon).", "the scattering's phase shifts, for any resonances, 3 runs: 71 to 79 s each on 16 vCPUs (Intel Xeon).", "HSE06 relaxation in VASP (72 atoms): 562 s on 16 vCPUs (AMD EPYC).", "HSE06 single point, with the orbitals' phases, in VASP (72 atoms): 324 s on 16 vCPUs (Intel Xeon).", "HSE06 force constants in VASP, 2 runs (72 atoms): 2,041 to 2,440 s each on 16 vCPUs (AMD EPYC).", "PBEsol relaxation in VASP (72 atoms): 223 s on 16 vCPUs (AMD EPYC).", "PBEsol force constants in VASP (72 atoms): 733 s on 16 vCPUs (AMD EPYC)."]}